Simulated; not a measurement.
{"formula": "Mg3PtAu2Ga3", "space_group": "P-62m", "property": "relaxed structure and formation energy", "method": {"name": "r²SCAN", "program": "dft", "known_error": "On alloys and other crystals with few anions or none in our tests, it missed measured formation enthalpies by 0.05 eV per atom and volumes by 1.5% on average. Its competing phases and elements may have used any of our builds. Put on one zero, their energies agreed within 0.13 meV per atom in nine of ten, but about one magnetic run in fifty ended in another state."}, "notes": ["A learned potential took the relaxation's first steps, and DFT finished it. No distortion of lower symmetry was looked for, except any that an order of spins or orbitals brings, so the crystal may be unstable against one.", "The values with spin–orbit coupling rest on a further run, with no atom moved. All the others leave it out.", "The hull is built from a list of measured and predicted phases of these elements, in the same method. Most of those were relaxed by a learned potential and then loosely by DFT, which in a few left the potential's cell as it was.", "In our tests the cohesive energies of 22 transition metals missed by 0.4 eV per atom on average, and a compound carries its elements' errors in proportion.", "The states at the Fermi level are averaged over about 0.1 eV.", "The formation energy is relative to hcp Mg, fcc Pt, fcc Au and α-Ga.", "Our list of phases has no other structure of this formula, so none was compared."], "structure": {"cell": {"a": 7.205, "c": 3.484}, "sites": [["Mg", "3f", 0.3872, 0, 0], ["Pt", "1a", 0, 0, 0], ["Au", "2d", "1/3", "2/3", 0.5], ["Ga", "3g", 0.7339, 0, 0.5]], "relaxed_in": "r²SCAN", "before_relaxation": {"source": "a calculated one from the Open Quantum Materials Database", "space_group": "P-62m", "cell": {"a": 7.285, "c": 3.497}, "sites": [["Mg", "3f", 0.3868, 0, 0], ["Pt", "1a", 0, 0, 0], ["Au", "2d", "1/3", "2/3", 0.5], ["Ga", "3g", 0.7338, 0, 0.5]]}}, "values": {"formation_energy_eV_per_atom": -0.573, "energy_above_hull_meV_per_atom": 0, "cohesive_energy_eV_per_atom": 3.48, "band_gap_eV": 0.0, "states_at_fermi_level_per_eV_per_atom": 0.36, "unenhanced_sommerfeld_coefficient_mJ_per_K2_per_mol_of_atoms": 0.86, "density_g_per_cm3": 9.24, "volume_Å3_per_atom": 17.4, "magnetic_order": "none", "formation_energy_with_spin_orbit_eV_per_atom": -0.581, "band_gap_with_spin_orbit_eV": 0.0, "states_at_fermi_level_with_spin_orbit_per_eV_per_atom": 0.34, "dimensions_of_bonding": 3, "is_polar": false, "nearest_neighbours_Å": {"Pt–Ga": 2.59, "Au–Ga": 2.68, "Mg–Pt": 2.79}, "neighbours": {"Mg": "1 Pt at 2.79 Å, 4 Au at 2.83 Å and 6 Ga (4 at 3.02 and 2 at 3.05 Å)", "Pt": "6 Ga at 2.59 Å and 3 Mg at 2.79 Å", "Au": "3 Ga at 2.68 Å and 6 Mg at 2.83 Å", "Ga": "2 Pt at 2.59 Å, 2 Au at 2.68 Å and 6 Mg (4 at 3.02 and 2 at 3.05 Å)"}, "shortest_distances_of_other_pairs_Å": {"Ga–Ga": 3.32, "Mg–Mg": 3.48, "Pt–Pt": 3.48, "Au–Au": 3.48}, "lowest_mixture_of_other_formulas": [{"formula": "MgPtGa2", "space_group": "Cmcm", "share_of_atoms": 0.444, "formation_energy_eV_per_atom": -0.637, "structure_is_from": "OQMD"}, {"formula": "MgAuGa", "space_group": "P-62m", "share_of_atoms": 0.333, "formation_energy_eV_per_atom": -0.447, "structure_is_from": "the Materials Project"}, {"formula": "MgAu", "space_group": "Pm-3m", "share_of_atoms": 0.222, "formation_energy_eV_per_atom": -0.61, "structure_is_from": "the Materials Project"}], "energy_above_that_mixture_meV_per_atom": -5}, "notes_on_the_results": {"notes": ["The relaxed crystal is itself among the listed phases, one from OQMD.", "No lower state came from starting with parallel spins."]}, "run_times": {"relaxation_and_ground_state": ["The learned potential PET-MAD, first guess at the structure, which DFT may not use (9 atoms): 15 s on 4 vCPUs (Intel Xeon).", "r²SCAN single point, 5 runs (9 atoms): from 10 s (250 k-points, light settings) to 20 s (686 k-points) on 4 vCPUs (AMD EPYC), summing to 75 s.", "r²SCAN relaxation (9 atoms, 275 k-points, 8 steps): 28 s on 4 vCPUs (AMD EPYC).", "r²SCAN relaxation (9 atoms, 686 k-points, 5 steps): 15 s on 16 vCPUs (AMD EPYC).", "r²SCAN single point with band energies (9 atoms, 396 k-points, bands at 140 k-points): 10 s on 16 vCPUs (AMD EPYC).", "r²SCAN single point with density of states (9 atoms, 144 k-points, 1,152-point k-mesh for the density of states): 21 s on 4 vCPUs (AMD EPYC).", "r²SCAN+SOC single point with density of states (9 atoms, 144 k-points, 1,152-point k-mesh for the density of states): 22 s on 16 vCPUs (AMD EPYC).", "Together these used 22 vCPU-minutes."]}}